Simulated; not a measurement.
{"formula": "Li2YTl", "space_group": "Fm-3m", "property": "plasma frequency and Fermi velocity", "method": {"name": "r²SCAN", "program": "The DFT code and BoltzTraP2 26.3.1", "known_error": "In our tests on 28 metals, its plasma frequencies missed the measured ones by 13% in the median and were mostly too high, most of all in the magnets Fe and FeSn, at 1.7 and 2.6 times the measured."}, "notes": ["BoltzTraP2 interpolated the bands from 560 irreducible k-points. The sums over the Fermi surface are at 300 K, without spin–orbit coupling. The plasma frequency is Drude's, unscreened. All electrons are taken to have one mean free path λ, which isn't calculated. Correlations that make electrons heavier are left out."], "values": {"plasma_frequency_eV": 1.87, "rms_fermi_velocity_1e5_m_per_s": 3.52, "resistivity_times_mean_free_path_1e-16_ohm_m2": 54.6}, "structure": {"cell": {"a": 6.816}, "sites": [["Li", "8c", 0.25, 0.25, 0.25], ["Y", "4a", 0, 0, 0], ["Tl", "4b", 0.5, 0.5, 0.5]], "relaxed_in": "r²SCAN", "starting_structure": "a calculated one from the Open Quantum Materials Database"}, "ground_state": {"method": "r²SCAN", "program": "dft", "energy_above_hull_meV_per_atom": 0, "magnetic_order": "none"}, "notes_on_the_results": {"notes": ["On their own k-mesh, these sums have 0.22 states per eV and atom at the Fermi level."]}, "run_times": {"this_property": ["r²SCAN single point with band energies, 7 runs (4 atoms, 8×8×8 k-mesh): from 3 s (bands at 45 k-points) to 8 s (bands at 320 k-points) on 4 vCPUs, summing to 39 s.", "BoltzTraP2, band interpolation and Boltzmann transport, 4 runs (4 atoms, 4 bands): from 4 s (45 irreducible k-points) to 7 s (560 irreducible k-points) on 4 vCPUs (AMD EPYC), summing to 20 s.", "Together these used 3.9 vCPU-minutes."]}}